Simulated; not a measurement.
{"formula": "Ag2AuZn", "space_group": "I4/mmm", "property": "Bader charges", "method": {"name": "r²SCAN, with Bader's analysis of the density", "program": "our DFT code", "known_error": "In our tests on over 100 crystals, our DFT code's and VASP's mean charges of an element differed by 0.01 e in the median, and by about 0.3 e at most, in perchlorates, where our DFT code's match a calculation with all the electrons."}, "notes": ["Sites are numbered by element in the order of the structure's list, and are given only where an element's atoms differ by 0.05 e or more.", "A Bader charge is not an oxidation state: in a salt it's usually smaller, and in an alloy it also counts how the atoms share the space.", "Our own script averages the atoms' charges, and gives any maximum of the density on a bond between two like atoms of a non-metal or metalloid to those atoms.", "Electrons between the atoms, as in an electride, count as an atom's unless the density has a maximum there.", "The values leave out spin–orbit coupling."], "structure": {"cell": {"a": 4.234, "c": 14.684}, "sites": [["Ag", "4c", 0, 0.5, 0], ["Ag", "4e", 0, 0, 0.1315], ["Au", "4e", 0, 0, 0.3609], ["Zn", "4d", 0, 0.5, 0.25]], "relaxed_in": "r²SCAN", "starting_structure": "a calculated one from the Alexandria database"}, "values": {"mean_charges_e": {"Ag": 0.05, "Au": -0.61, "Zn": 0.51}, "charges_of_unlike_sites_e": {"Ag1": 0.1, "Ag2": 0.0}, "mean_basin_volumes_Å3": {"Ag": 16.7, "Au": 20.5, "Zn": 11.8}}, "ground_state": {"method": "r²SCAN", "program": "our DFT code", "energy_above_hull_meV_per_atom": 11, "magnetic_order": "none"}, "run_times": {"this_property": ["Our DFT code, r²SCAN single point with Bader charges (8 atoms, 800 k-points): 19 s on 4 vCPUs (AMD EPYC)."]}}